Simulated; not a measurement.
{"formula": "Cr2N", "space_group": "P-31m", "property": "relaxed structure and ground state", "method": {"name": "r²SCAN+D3", "program": "dft", "in_general": "The crystal is relaxed with density functional theory in a plane-wave PAW code, using r²SCAN+D3, with spin. That is r²SCAN, a meta-GGA functional, with the D3(BJ) correction for dispersion forces. DFT starts from a learned potential's guess (PET-MAD or PET-OMat) where that lies near the starting structure, and from the starting structure too where the guess goes far. A few collinear magnetic orders are tried wherever a moment survives, and the relaxation keeps the starting symmetry unless such an order lowers it. All this is at 0 K, for perfectly ordered crystals, without zero-point energy, spin–orbit coupling or a Hubbard U. D3 adds an attraction between pairs of atoms, whose strength goes by their elements and their numbers of neighbours. It is used with Becke–Johnson damping and without its three-body term. D4 has one, but its pair terms differ too, since they depend on charges and have other fitted numbers. In the binding between layers, chains or molecules, that difference outweighed the triples in about half of 38 crystals that we compared. For some elements the pairs' strength can change abruptly with the number of neighbours, which put steps of up to 75 meV per atom in the energies of their measured crystals as we scaled the cells. Such steps turned up with Cr, Mn, Fe, Co, Ni, Ge, Mo, Tc, Ru, Pd, In, Sn, W, Re, Tl and Pb, though seldom with some of them.", "caveats": ["In our tests, without D3, r²SCAN made most magnetic metals' net moments too large, a few by over half. A weak moment can be several times too large, and even a large one may not be real."]}, "notes": ["In our tests, without D3, r²SCAN made most magnetic metals' net moments too large, a few by over half. A weak moment can be several times too large, and even a large one may not be real.", "The dispersion term of r²SCAN+D3 can change abruptly with an atom's number of neighbours. As we scaled measured crystals' cells, this put steps of up to 53 meV per atom in the energies of some with Cr. We didn't check this crystal or its elements' references for such a step. One could make its cell and energy wrong."], "structure": {"cell": {"a": 4.826, "c": 4.515}, "sites": [["Cr", "6k", 0.3356, 0, 0.2449], ["N", "1a", 0, 0, 0], ["N", "2d", "1/3", "2/3", 0.5]], "relaxed_in": "r²SCAN+D3", "starting_structure": "a measured one from the Crystallography Open Database", "before_relaxation": {"space_group": "P-31m", "cell": {"a": 4.811, "c": 4.477}, "sites": [["Cr", "6k", 0.333, 0, 0.2491], ["N", "1a", 0, 0, 0], ["N", "2d", "1/3", "2/3", 0.5]]}}, "values": {"volume_Å3_per_atom": 10.12, "density_g_per_cm3": 6.46, "formation_energy_eV_per_atom": -0.469, "band_gap_eV": 0.0, "magnetic_order": "antiferromagnetic", "net_spin_moment_μB_per_formula_unit": 0.0, "largest_atomic_spin_moment_μB": 1.93}, "measured": ["Measured at an unlisted temperature: a = 4.811 Å and c = 4.477 Å (Cabana et al., Inorganic Chemistry, 2004; COD 4311894). The relaxed volume is 1.5% larger. In the measured cell, the relaxed fractional coordinates put every atom within 0.03 Å of its measured place."], "notes_on_the_results": {"notes": ["Relaxed Cr₂N: space group P-31m, 9 atoms in the primitive cell, 10.12 Å³ per atom, 6.46 g/cm³", "Neighbours: Cr has 3 N (1 at 1.96 and 2 at 1.97 Å) and 12 Cr at 2.72 to 2.82 Å. N1 has 6 Cr at 1.96 Å [NCr₆ octahedron]. N2 has 6 Cr at 1.97 Å [NCr₆ octahedron].", "Formation energy: −0.469 eV per atom, from antiferromagnetic bcc Cr (space group Im-3m) and N₂ molecules.", "Magnetism: antiferromagnetic, with no net moment. Spins are opposed in 2/3 of the Cr–Cr pairs at 2.72 Å and in 2/3 at 2.74 Å. The spins form alternating (100) layers, 1.4 Å apart. The pairs that N bridges at over 140° are Cr–N–Cr at 3.92 Å (180°) and 3.95 Å (179°), all parallel. The moments within atomic spheres, whose radii are about 0.4 of each atom's shortest bond and so grow with it, are Cr ±1.93 and ±1.66; N1 ±0.13; N2 ±0.08 μB.", "This is the lowest state found from 30 collinear starts. On one structure close to the final one, rougher runs with fewer k-points give the states these energies in meV per Cr, by the share of Cr–Cr pairs that are opposed: this order (2/3 at 2.72 Å, 2/3 at 2.74 Å, 2/3 at 2.81 Å, none at 3.92 Å and none at 3.95 Å), −233; all at 2.72 Å, 1/3 at 2.74 Å, 3/5 at 2.81 Å, all at 3.92 Å and 1/3 at 3.95 Å, −153; none at 2.72 Å, 2/3 at 2.74 Å, 53% at 2.81 Å, none at 3.92 Å and 2/3 at 3.95 Å, −130; none at 2.72 Å, none at 2.74 Å, 3/5 at 2.81 Å, none at 3.92 Å and all at 3.95 Å (1.3 μB on Cr), −35; parallel (1.1 μB on Cr), 0; all at 2.72 Å, all at 2.74 Å, 3/5 at 2.81 Å, all at 3.92 Å and all at 3.95 Å (1.1 μB on Cr), +65. With each relaxed and with the full k-points, this state lies 201 meV per Cr below parallel spins. The list leaves out further states, from −30 up.", "This order strains the crystal by up to 1.1% and shifts atoms by up to 0.08 Å, which is averaged out in the structure above.", "Band gap (r²SCAN+D3): none, so it is a metal. The density of states at the Fermi level, averaged over about 0.1 eV, is 0.42 per eV per atom."]}, "run_times": {"this_calculation": ["r²SCAN+D3 single point, 8 runs (9 atoms): from 14 s (150 k-points, spin-polarised) to 51 s (392 k-points, spin-polarised, light settings) on 4 vCPUs, summing to 3.5 min.", "r²SCAN+D3 single point, 24 runs (spin-polarised): from 6 s to 51 s (both of those: 18 atoms, 256 k-points, light settings) on 16 vCPUs, summing to 5.9 min.", "r²SCAN+D3 relaxation, 7 runs (spin-polarised): from 11 s (9 atoms, 1,200 k-points, 4 steps) to 39 s (9 atoms, 8×8×8 k-mesh, 10 steps) on 16 vCPUs, summing to 2.6 min.", "r²SCAN+D3 single point, 2 runs (9 atoms, 8×8×8 k-mesh, spin-polarised, light settings): 1.7 to 3.6 min each on 16 vCPUs.", "r²SCAN+D3 single point (9 atoms, 8×8×8 k-mesh, spin-polarised, light settings): 45 s on 4 vCPUs (AMD EPYC).", "r²SCAN+D3 single point with band energies (18 atoms, 500 k-points, bands at 360 k-points, spin-polarised): 52 s on 16 vCPUs (AMD EPYC).", "s-dftd3, D3 dispersion energies at several volumes (9 atoms): 1 s on 4 vCPUs (Intel Xeon).", "Together these used 4.2 vCPU-hours."]}}